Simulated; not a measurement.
{"formula": "PbTiO3", "space_group": "R-3c", "property": "large polarons", "method": {"name": "r²SCAN, by Fröhlich's model and Feynman's solution of it, from the band masses, the Born charges and the vibrations at Γ", "program": "dft", "known_error": "In our tests on six simple semiconductors and halides, the electrons' coupling lay within 20% of the value that follows from measurements in five (listed by Devreese, arXiv:cond-mat/0004497) and was half of it in CuCl (whose measured phonon we took from memory), and holes, edges of d or f bands and compounds of Pb, Bi or Po weren't tested."}, "notes": ["Spin–orbit coupling is left out. Where an edge is made of the levels of Pb, other than s levels, it can change that carrier's mass severalfold, and the other values change with the mass.", "Masses are in electron masses, at the polar phonons' energy from each band edge, and α is the Fröhlich coupling. The model leaves out short-range forces, which can trap a carrier whatever its α.", "Here k is in the reciprocal vectors of the cell that is given.", "The remaining notes are on the crystal's structure and ground state.", "A real form can lie above another if it is made at high pressure or temperature. DFT can also misrank two forms, as r²SCAN puts rutile above anatase, and hcp Co above bcc.", "The gap in r²SCAN is typically 20 to 30% too narrow, by our tests."], "caution": "Some of these results are doubtful; see the notes after them.", "values": {"electron_frohlich_coupling": null, "electron_polaron_binding_meV": null, "electron_polaron_mass_m_e": null, "hole_frohlich_coupling": null, "hole_polaron_binding_meV": null, "hole_polaron_mass_m_e": null, "mean_longitudinal_polar_phonon_meV": null}, "structure": {"cell": {"a": 5.567, "c": 13.618}, "sites": [["Pb", "6a", 0, 0, 0.25], ["Ti", "6b", 0, 0, 0], ["O", "18e", 0.4816, 0, 0.25]], "relaxed_in": "r²SCAN", "starting_structure": "a calculated one from the Open Quantum Materials Database"}, "ground_state": {"method": "r²SCAN", "program": "dft", "energy_above_hull_meV_per_atom": 29, "magnetic_order": "none"}, "notes_on_the_results": {"notes": ["A vibration at Γ is imaginary, at 172i cm⁻¹, so the crystal would distort. That vibration's kinetic energy is 78% O and 17% Ti.", "ε∞ is 7.59. What follows is for the undistorted crystal, and leaves out any vibration that stays imaginary with the long wave's own field. By the others, 1/ε∞ − 1/ε₀, as a mean over directions, is 0.144, which is over 1/ε∞, as it can be only in an unstable crystal. The longitudinal polar modes that screen most lie between 54 and 83 meV. Of all this, only ε∞ counts as a value.", "Electrons, at Γ: the conductivity mass is 0.79, and α uses ⟨√m⟩² = 0.99, over 3 bands. Summed over the polar modes, α is 1.96, and with a mean phonon of 74 meV the length √(ħ/2mω) is 7.2 Å. The polaron is bound by 149 meV, and its mass is 1.2. The bands' mixing, which is left out, would make the polaron heavier. By direction and band, the masses run from about 0.51 to 7.9 or more, so one mass stands for them only roughly. At 0.80 Å⁻¹ from this edge the band is still within 0.01 eV of it, where even the heaviest fitted mass would put it 0.31 eV away. So the band is flatter along that way than the model takes it to be, or has another valley there, and these carriers' values are rough. None of these numbers for the electrons counts as a value, since the crystal would distort.", "Holes, at the zone-boundary point k = (0, 0.5, 1): the conductivity mass is 0.51, and α uses ⟨√m⟩² = 0.55. Summed over the polar modes, α is 1.46, and with a mean phonon of 74 meV the length √(ħ/2mω) is 9.6 Å. The polaron is bound by 110 meV, and its mass is 0.69. With the band's anisotropy, the coupling is taken to add to the polaron's mass as α = 1.62 would in a round band. By direction and band, the masses run from about 0.28 to 0.86 or more, so one mass stands for them only roughly. None of these numbers for the holes counts as a value, since the crystal would distort.", "The remaining notes are on the crystal's structure and ground state.", "The crystal lies 29 meV per atom above another structure of this formula, a measured one (COD 2107521) in space group P4mm."]}, "run_times": {"this_property": ["r²SCAN DFPT Γ-point phonons, permittivity and Born charges with their ground state (10 atoms, 5×5×5 k-mesh, further k-points of its own for the field's response): 24 s on 16 vCPUs (Intel Xeon).", "r²SCAN single point with band energies, 2 runs (10 atoms, 4×4×4 k-mesh): 15 s (bands at 56 k-points) and 16 s (bands at 105 k-points) on 4 vCPUs (Intel Xeon).", "Together these used 8.5 vCPU-minutes."]}}